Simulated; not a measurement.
{"formula": "Co5RhO8", "space_group": "R-3m", "property": "magnetic ordering temperature, exchange couplings and magnons", "method": {"name": "r²SCAN+U (U = 2.3 eV on Co) fit to collinear orders' energies, with a classical Monte Carlo", "program": "The DFT code and UppASD 6.0.2", "known_error": "On oxides and fluorides with a U it was mostly too low, and came within a quarter of the measured ordering temperature for 7 of 9 in our first test but only 1 of 11 in a second, where it gave 0.1 to 2 times the measured one, and it was far too high for a ferromagnetic iodide."}, "notes": ["The couplings are from the energies of collinear orders, with the relaxed crystal held. 13 runs were made, in cells of up to 28 atoms. The k-meshes have 32 to 64 points.", "The magnons are from linear spin-wave theory without anisotropy.", "The Curie–Weiss temperature is much rougher than an ordering temperature, and can have the wrong sign where couplings compete.", "A coupling's neighbours are the number of such pairs that an atom of its first site has, on average.", "With the same couplings, quantum spins S would have mean-field and Curie–Weiss temperatures (S + 1)/S times as large as these classical ones.", "With a U the couplings and magnons may still be too strong. Classical spins order too low, which can hide that in the temperature.", "An element's sites are numbered as they come in the structure.", "The remaining notes are on the crystal's structure and ground state.", "In our tests on oxides, the gap in r²SCAN with a U missed measured ones by 0.5 eV on average, and was about as often too wide as too narrow.", "r²SCAN+U can choose the wrong magnetic order, or give one to a crystal that really has none."], "caution": "Some of these results are doubtful; see the notes after them.", "values": {"neel_temperature_K": 72, "mean_field_temperature_K": 93, "curie_weiss_temperature_K": -52, "model_keeps_the_order": true, "magnon_bandwidth_meV": 23, "fastest_magnon_speed_km_per_s": 7.0, "mean_spins_with_what_they_induce_μB": {"Co1": 3.0}, "chief_couplings": [{"pair": "Co1–Co1", "distance_Å": 3.51, "neighbours": 3, "spins": "opposed", "J_meV": -4.35}, {"pair": "Co1–Co1", "distance_Å": 3.66, "neighbours": 1, "spins": "parallel", "J_meV": -4.21}, {"pair": "Co1–Co1", "distance_Å": 5.74, "neighbours": 6, "spins": "parallel", "J_meV": -0.52}, {"pair": "Co1–Co1", "distance_Å": 5.86, "neighbours": 6, "spins": "opposed", "J_meV": -0.94}, {"pair": "Co1–Co1", "distance_Å": 6.81, "neighbours": 6, "spins": "parallel", "J_meV": 2.11}]}, "structure": {"cell": {"a": 5.742, "c": 14.481}, "sites": [["Co", "6c", 0, 0, 0.3736], ["Co", "9d", 0.5, 0, 0.5], ["Rh", "3a", 0, 0, 0], ["O", "6c", 0, 0, 0.2366], ["O", "18h", 0.152, 0.848, 0.0929]], "relaxed_in": "r²SCAN+U (U = 2.3 eV on Co)", "starting_structure": "a guess, made by putting other elements into another crystal's structure, and relaxing or resizing it with learned potentials"}, "ground_state": {"method": "r²SCAN+U", "program": "dft", "energy_above_hull_meV_per_atom": 3, "magnetic_order": "antiferromagnetic"}, "notes_on_the_results": {"notes": ["They are fitted to E = −Σ J e·e over pairs of unit vectors, so a positive J favours parallel spins. There are 6 couplings, out to 6.8 Å, which take in those of longer bonds. Of the couplings, 1 is too small to tell from none, and taken as none. The fit misses the energies by 0.93 meV per spin, where those energies span 21 meV per spin. So large a misfit could hide weak couplings that matter, so the results are rough.", "All of one atom's couplings add up to: Co1 +24.0 meV. In such a sum each counts as positive where it favours this order. In the model, parallel spins lie 19 meV per spin above this order, with the structure held.", "In the model this order is stable against every small turn, so no spiral, canting or other order lies lower."]}, "run_times": {"this_property": ["r²SCAN+U single point, 10 runs (spin-polarised): from 12 s (14 atoms, 4×4×4 k-mesh) to 1.9 min (28 atoms, 32 k-points) on 4 vCPUs (AMD EPYC), summing to 8.0 min.", "r²SCAN+U single point, 3 runs (28 atoms, 36 k-points, spin-polarised): 24 to 27 s each on 16 vCPUs (AMD EPYC), summing to 76 s.", "UppASD, classical Heisenberg Monte Carlo temperature scan with the model's ground state and spin waves (4 spins and 44 couplings per cell, supercells of some thousands of spins): 19 s on 16 vCPUs (AMD EPYC).", "Together these used 57 vCPU-minutes."]}}